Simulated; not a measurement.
{"formula": "NaSr2TeO6", "space_group": "P2_1/c", "property": "band gap", "method": {"name": "HSE06, without phonons or spin–orbit coupling", "program": "dft", "known_error": "We have no test on such magnets, and in our tests on 44 magnetic insulators of 3d metals HSE06 missed the measured gap by 0.7 eV on average."}, "notes": ["The least direct gap is taken within one spin.", "HSE06's band edges were sought on its k-mesh, at points where the ground state's bands lie at or near their edges, and where its own levels pointed to a narrower gap. So a place that symmetry doesn't fix is usually taken from those bands, and is only rough.", "HSE06 with spin–orbit coupling isn't set up here for magnets.", "Spin–orbit coupling, which is left out, may change this gap.", "Coordinates of k are in the reciprocal axes of the conventional cell.", "The remaining notes are on the crystal's structure and ground state.", "Without a U, r²SCAN can turn an insulating oxide or halide with moments into a metal.", "r²SCAN can give a metal moments that are too large, or that the real one lacks, and can choose the wrong order."], "caution": "The crystal's structure or ground state is in some doubt; see the notes after the results.", "structure": {"cell": {"a": 5.763, "b": 5.954, "c": 9.9, "beta": 124.64}, "sites": [["Na", "2a", 0, 0, 0], ["Sr", "4e", 0.2319, 0.0507, 0.7462], ["Te", "2d", 0.5, 0, 0.5], ["O", "4e", 0.1955, 0.1841, 0.4627], ["O", "4e", 0.2708, 0.7368, 0.4519], ["O", "4e", 0.3573, 0.0289, 0.2727]], "relaxed_in": "r²SCAN", "starting_structure": "a calculated one from the Alexandria database"}, "values": {"band_gap_eV": 0.78, "gap_type": "indirect", "valence_top_at": "near k = (0.43, 0, −0.67)", "conduction_bottom_at": "Γ", "least_direct_gap_eV": 0.82, "least_direct_gap_at": "near k = (0.27, 0, −0.33)", "band_gap_with_spin_orbit_eV": null, "sizes_of_the_largest_moments_within_atomic_spheres_μB": {"O": 0.25}}, "ground_state": {"method": "r²SCAN", "program": "dft", "energy_above_hull_meV_per_atom": 55, "band_gap_eV": 0.0, "band_gap_with_spin_orbit_eV": 0.0, "magnetic_order": "ferromagnetic", "kind_of_order_is_decided_in_this_method": false}, "notes_on_the_results": {"notes": ["Both edges belong to the minority spin.", "The structure was relaxed as a metal's, since r²SCAN leaves it no gap.", "The remaining notes are on the crystal's structure and ground state.", "The magnetic order is undecided, since the lowest states are too close to rank with confidence."]}, "run_times": {"this_property": ["HSE06 single point with band energies, 2 runs (20 atoms, 60 k-points, spin-polarised): 45 s (bands at 8 k-points) and 2.5 min (bands at 11 k-points) on 16 vCPUs."]}}